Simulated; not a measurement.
{"property": "migration barrier of a dopant or an impurity", "host": "AlN", "host_structure": "wurtzite", "guest": "B", "defect": "interstitial B", "charge": -1, "unpaired_electrons": 2, "choice_of_charge": "A rough first look in r²SCAN tried the charges +3, +1 and −1. This one was taken as the lowest of those over part of the gap. It needn't be the stable one at a given Fermi level.", "definition": "The highest point of the lowest path that was found on which the guest can travel without end in at least one direction, counted from the defect's lowest form (a form is a relaxed local minimum), at a fixed charge and spin. As for diffusion in equilibrium, the path needn't pass through that form, though a guest that starts there has to get out of it first. The guest may take a host atom's site while that atom stays beside it (within 3.3 Å for the lowest form, unless the path has a lower one, and about 4.7 Å on the way, or 0.3 Å more in the larger cell). It leaves out the energy to form the defect, and any trapping at others.", "method": "Plane-wave PAW DFT in our DFT code, on the host's r²SCAN lattice, with the supercell fixed and all atoms free. Forms were relaxed from many starts and joined by climbing-image elastic bands, in r²SCAN at 420 eV, in 96 sites with one mean-value k-point. The search then went on from its low forms and hops in 300 sites with the Γ point. In all it took 235 relaxations and 193 bands in r²SCAN. r²SCAN's barrier is from single points on the deciding structures, at 520 eV with one mean-value k-point. HSE06's adds to each of those the change from r²SCAN to HSE06 in the 96-site cell, where both relaxed the forms and the bands. HSE06 had no search of its own. The number of unpaired electrons was held, and a path on which it changes could be lower. A charged cell has a uniform background, and no correction, which would nearly cancel in a barrier. There is no zero-point, thermal, spin–orbit or added dispersion term.", "known_errors": "Against measured barriers of interstitials, r²SCAN missed 13 in covalent semiconductors, mostly silicon, by 0.11 eV on average (at worst 0.75 too low); 5 of H, Li and He in TiO₂, SnO₂ and In₂O₃ by 0.42 eV on average (at worst 1.15 too low); and 10 loosely measured ones, most in nitrides, by 0.43 eV on average (at worst 1.15 too low). HSE06 did about as well. None was of a halogen or in HfO₂, ZrO₂ or Al₂O₃, and a measured barrier can include trapping or be along a harder direction. The search can miss a lower form or path. A second one, with other random starts and twice the effort, moved 3 of 97 barriers by over 0.1 eV. VASP, on the same structures, came within 0.02 eV of 18 r²SCAN barriers of closed-shell defects in hosts with a gap, on average, and 0.11 at worst.", "doubts": ["Some of these results are doubtful; see the notes after them."], "migration_barrier_eV": {"r2SCAN": 1.88, "HSE06": 2.0}, "r2SCAN_barrier_is_for_travel": "within the (0 0 1) plane", "directions": {"about": "These are r²SCAN's as relaxed, and those by extent count from form A. Directions and planes are in the conventional cell, and stand for their equivalents, which together may span more dimensions than one path does. All but the lowest had a lighter search, and so are upper bounds.", "r2SCAN_barriers_by_extent_of_travel_eV": {"within the (0 0 1) plane": 1.86, "in all three dimensions": 2.54}}, "path": {"about": "Structures and energies here are r²SCAN's as relaxed, before the final single points, and energies count from form A. A letter stands for all of a form's copies by symmetry, and a hop may be taken either way. Up to five of the lowest forms are listed, with those on the path. Other atoms than those named may lie well off their sites.", "forms": {"A": {"r2SCAN_energy_eV": 0.0, "is": "B 0.4 Å from a site of N, with a displaced N atom 1.4 Å from it. Nearest to the guest are 1 N at 1.40 Å and 1 Al at 1.89 Å."}, "B": {"r2SCAN_energy_eV": 0.05, "is": "B 0.3 Å from a site of N, with a displaced N atom 1.4 Å from it. Nearest to the guest are 1 N at 1.40 Å and 1 Al at 1.89 Å."}, "C": {"r2SCAN_energy_eV": 1.89, "is": "B between the sites. Nearest to the guest are 2 N at 1.62 Å."}}, "hops": [{"hop": 1, "between": ["A", "B"], "largest_moves": "N by 1.7 Å and B by 0.6 Å", "r2SCAN_energies_along_it_eV": [0.0, 0.15, 0.35, 0.42, 0.05]}, {"hop": 2, "between": ["B", "B"], "largest_moves": "B by 2.9 Å, N by 1.1 Å and N by 1.1 Å", "r2SCAN_energies_along_it_eV": [0.05, 0.38, 0.78, 1.18, 1.86, 1.25, 1.19, 0.72, 0.29, 0.05], "is_the_highest": true}], "a_sequence_of_hops_that_repeats": [1, 2, 1], "at_the_highest_saddle": "Nearest to the guest are 2 N at 1.87 Å and 5 Al at 1.95 to 2.26 Å."}, "other_spins_with_energies_over_this_lowest_form": [{"unpaired_electrons": 0, "is_a_closed_shell": true, "lowest_form_eV": {"r2SCAN": 0.04, "HSE06": -0.08}, "top_of_its_path_eV": {"r2SCAN": 0.7, "HSE06": 0.56}}], "r2SCAN_as_relaxed_by_sites_in_the_supercell_eV": {"96": 1.93, "300": 1.86, "96, for the larger cell's form and saddle": 1.93}, "structures": {"about": "The cells are the host's r²SCAN ones. The atoms are those within 4.5 Å of the guest, in Å from it, as r²SCAN relaxed them. The saddle needn't lie beside the lowest form.", "space_group": "P6_3mc (186)", "conventional_cell_ang": [[3.107, 0.0, 0.0], [-1.553, 2.69, 0.0], [0.0, 0.0, 4.978]], "supercell_ang": [[0.0, 0.0, 14.935], [15.533, 0.0, 0.0], [-7.767, 13.452, 0.0]], "lowest_form": ["B 0.00 0.00 0.00", "N 0.00 0.00 1.40", "Al 0.00 0.00 -1.89", "Al -1.64 -0.94 1.13", "Al 0.00 1.89 1.13", "Al 1.64 -0.94 1.13", "N 1.62 -0.93 -2.24", "N -1.62 -0.93 -2.24", "N 0.00 1.87 -2.24", "N -1.57 -2.70 0.44", "N 1.57 -2.70 0.44", "N 3.12 -0.01 0.44", "N -3.12 -0.01 0.44", "N 1.56 2.71 0.44", "N -1.56 2.71 0.44", "Al 0.00 0.00 3.35", "Al 1.54 -2.65 -1.48", "Al -1.54 -2.65 -1.48", "Al 3.06 -0.01 -1.48", "Al -3.06 -0.01 -1.48", "Al 1.52 2.66 -1.48", "Al -1.52 2.66 -1.48", "N -1.67 -0.96 3.04", "N 0.00 1.93 3.04", "N 1.67 -0.96 3.04", "Al 0.00 -3.58 1.03", "Al 3.10 1.79 1.03", "Al -3.10 1.79 1.03", "N 0.00 -3.57 -2.07", "N 3.10 1.79 -2.07", "N -3.10 1.79 -2.07", "Al 1.59 -0.92 -4.09", "Al -1.59 -0.92 -4.09", "Al 0.00 1.84 -4.09"], "highest_saddle": ["B 0.00 0.00 0.00", "N -1.72 -0.54 0.47", "N 1.72 -0.54 0.47", "Al 0.00 -1.58 1.14", "Al -1.46 -0.54 -1.47", "Al 1.46 -0.54 -1.47", "Al -1.52 1.28 1.07", "Al 1.52 1.28 1.07", "Al 0.00 1.96 -1.36", "N 0.00 2.33 0.54", "N 0.00 -1.58 -2.19", "N 1.60 1.25 -2.11", "N -1.60 1.25 -2.11", "N 0.00 -3.30 0.45", "N 0.00 -1.49 2.99", "N -1.55 1.24 2.97", "N 1.55 1.24 2.97", "Al 0.00 -3.28 -1.48", "Al -3.17 -1.48 1.06", "Al 3.17 -1.48 1.06", "N 3.10 2.15 0.45", "N -3.10 2.15 0.45", "Al -1.56 -0.56 3.52", "Al 1.56 -0.56 3.52", "N -3.08 -1.46 -2.05", "N 3.08 -1.46 -2.05", "Al -3.10 2.12 -1.45", "Al 3.10 2.12 -1.45", "Al 0.00 2.15 3.52", "Al 0.00 4.05 1.08", "Al 0.00 -1.49 -4.02", "N 0.00 3.87 -2.02", "Al 1.56 1.23 -3.97", "Al -1.56 1.23 -3.97"]}, "notes_on_the_results": {"doubts": ["If the spin changes on the way, to 0 unpaired electrons, the barrier in r²SCAN could be as low as 0.70 eV. The crossing between the spins wasn't calculated.", "In HSE06 the form with 0 unpaired electrons is 0.08 eV lower, and its own barrier is 0.64 eV."]}, "warnings_in_any_run_including_those_set_aside": {"cutoff_below_recommended": "The cutoff of 420 eV is below the recommended 500 eV.", "changed_spin": "The magnetic moment of an atom or the cell changed by 0.1 Bohr magnetons between two SCF runs.", "lost_moment": "An atom or the cell lost its initial magnetic moment.", "neb_electronic_states": "The barrier may be based on energies from two different electronic states.", "neb_end_point": "The last end point is at least 0.016 eV higher than another geometry on the same side of the energy maximum, so the barrier from this end point is underestimated.", "barrier_in_doubt": "The path is highest at an end point, so it has no barrier, to the accuracy of force_tolerance."}, "run_times": ["a first look at one charge, with several r²SCAN relaxations side by side, in our DFT code (97 atoms): 194 s on 16 vCPUs (AMD EPYC).", "a stretch of the search, which is many r²SCAN relaxations and elastic bands, in our DFT code, 8 runs (97 to 301 atoms): 553 to 6,459 s each on 16 vCPUs (AMD EPYC).", "r²SCAN single point, in our DFT code, 6 runs (97 atoms): 9 to 18 s each on 16 vCPUs (AMD EPYC).", "r²SCAN single point, at the higher cutoff and on the finer mesh, in our DFT code, 6 runs (301 atoms): 44 to 100 s each on 16 vCPUs (AMD EPYC).", "relaxations in r²SCAN and then in HSE06, in our DFT code, 3 runs (97 atoms): 54 to 103 s each on 16 vCPUs (AMD EPYC).", "elastic bands in r²SCAN and then in HSE06, with their ends' relaxations, in our DFT code, 3 runs (97 atoms): 309 to 1,041 s each on 16 vCPUs (AMD EPYC).", "HSE06 single point, in our DFT code, 2 runs (97 atoms): 33 to 80 s each on 16 vCPUs (AMD EPYC).", "r²SCAN single points that test a closed shell against spin-polarised states, in our DFT code (301 atoms): 259 s on 16 vCPUs (AMD EPYC).", "r²SCAN and HSE06 single points that test a closed shell against spin-polarised states, in our DFT code, 2 runs (97 atoms): 253 to 261 s each on 16 vCPUs (AMD EPYC)."]}